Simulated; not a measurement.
{"formula": "SrZr4(AsO4)6", "space_group": "R-3", "property": "surface energy and band edges", "of": {"face": "(0 1 -1 2)", "termination": "As, with O at 0.41 Å beneath it as cut"}, "method": {"name": "r²SCAN on a slab, with HSE06 for the band edges that are marked so", "program": "dft", "known_error": "In our tests on ten faces, ionisation energies were on average 0.4 eV off in HSE06 and 0.8 in r²SCAN, and up to 1.1 and 1.7 too low (MgO), and seven faces' affinities 0.3 and 0.4 eV off on average, and up to 0.9 and 1.2; the surface energy is untested."}, "notes": ["The band edges are the crystal's own, and leave out the face's states in the gap.", "The cut parts a slightly buckled plane of atoms, and a face that ends in the whole plane can have very different values.", "The cut breaks 4.7 As–O (1.67 to 1.68 Å) and 4.7 Zr–O (2.02 to 2.11 Å) bonds per nm², for the two new faces together.", "The slab is bare and stoichiometric. A learned potential (PET-OMat) chose its cut and starting positions, from which r²SCAN relaxed it, with its middle held. A reconstruction may have been missed.", "The remaining notes are on the crystal's structure and ground state.", "The gap in r²SCAN is typically 20 to 30% too narrow, by our tests."], "caution": "Some of these results are doubtful; see the notes after them.", "structure": {"cell": {"a": 8.992, "c": 24.056}, "sites": [["Sr", "3a", 0, 0, 0], ["Zr", "6c", 0, 0, 0.1469], ["Zr", "6c", 0, 0, 0.3561], ["As", "18f", 0.0073, 0.287, 0.7477], ["O", "18f", 0.0131, 0.1811, 0.0862], ["O", "18f", 0.0019, 0.8111, 0.192], ["O", "18f", 0.0727, 0.2191, 0.4016], ["O", "18f", 0.0805, 0.216, 0.696]], "relaxed_in": "r²SCAN", "starting_structure": "a calculated one from the Materials Project", "slab": {"atoms": 105, "thickness_A": 19.6, "surface_cell": {"a": 8.99, "b": 9.55, "gamma": 90.0}}}, "values": {"surface_energy_J_per_m2": 1.15, "ionisation_energy_eV": 7.62, "electron_affinity_eV": 2.46, "ionisation_energy_hse06_eV": 8.46, "electron_affinity_hse06_eV": 2.05, "gap_at_face_eV": 3.95, "empty_surface_states_below_conduction_bottom_eV": 1.2, "tensile_surface_stress_averaged_over_directions_N_per_m": 0.7, "outer_atoms_move_out_from_slab_middle_A": {"As": -1.18}}, "ground_state": {"method": "r²SCAN", "program": "dft", "energy_above_hull_meV_per_atom": 0, "magnetic_order": "none"}, "notes_on_the_results": {"notes": ["Relaxing forms new As–O bonds of 1.68 Å in place of severed ones.", "It moves As atoms by up to 2.3 Å, so the values are of a face that has rearranged, and may no longer end as it was cut.", "The surface energy isn't converged with thickness: a thinner slab gives 1.27 J/m².", "The gap at the face isn't converged with thickness: a thinner slab's is at most 2.74 eV.", "The surface stress isn't converged with thickness: a thinner slab gives 0.9 N/m.", "Another cut of this face, which the learned potential puts about as low or lower, wasn't calculated to the end or failed a check."]}, "run_times": {"this_property": ["The learned potential PET-OMat, first guess at the structure, which DFT may not use (35 atoms): 14 s on 4 vCPUs (AMD EPYC).", "The learned potential PET-OMat, screening and relaxations of candidate slabs, 4 runs: from 2.2 min (at most 128 atoms, 1 face) to 19 min (at most 128 atoms, 9 faces) on 16 vCPUs (AMD EPYC), summing to 43 min.", "r²SCAN relaxation in a fixed cell, 6 runs (4 k-points, cell with vacuum): from 23 s (70 atoms, 7 steps) to 2.8 min (105 atoms, 16 steps) on 16 vCPUs (AMD EPYC), summing to 8.9 min.", "r²SCAN single point, 16 runs: from 12 s (35 atoms, 36 k-points) to 8.8 min (105 atoms, 42 k-points, cell with vacuum) on 16 vCPUs, summing to 29 min.", "r²SCAN single point (35 atoms, 3×3×3 k-mesh): 15 s on 4 vCPUs (AMD EPYC).", "r²SCAN single point with band energies, 3 runs (cell with vacuum): from 63 s (105 atoms, 9 k-points, bands at 8 k-points) to 5.4 min (175 atoms, 6 k-points, bands at 17 k-points) on 16 vCPUs (AMD EPYC), summing to 11 min.", "r²SCAN single point with band energies (35 atoms, 16 k-points, bands at 1 k-point): 16 s on 4 vCPUs (AMD EPYC).", "HSE06 single point with band energies (35 atoms, 16 k-points, bands at 2 k-points): 48 s on 16 vCPUs (AMD EPYC).", "HSE06 single point, 3 runs (cell with vacuum): from 57 s to 2.4 min (both of those: 70 atoms, 4 k-points) on 16 vCPUs (AMD EPYC), summing to 5.5 min.", "Together these used 26 vCPU-hours.", "These runs were for 5 cuts of its faces together."]}}